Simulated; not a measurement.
{"formula": "Au2(Se2O5)(SeO3)2", "space_group": "C2/c", "property": "point defect", "of": {"defect": "Sm on Au's site", "site": ["Au", "4c", 0.25, 0.25, 0]}, "method": {"name": "r²SCAN supercell at one k-point, searched from several starting structures in PBEsol, corrected for its size, and set against HSE06's band edges, with the 4f electrons of Sm held in the core, as many as Sm³⁺ has", "program": "VASP 6.6.1, with our DFT code for the band edges and the permittivity, and pydefect 0.10.1 for the correction", "known_error": "This sort of defect wasn't checked systematically, but donors' levels deeper than 0.1 eV were 0.4 eV from measured ones on average, and anion vacancies' 0.6 eV; any level at which the 4f shell of Sm gains or loses an electron is missing, and so is any charge that needs one, and localised holes were up to 0.8 eV too deep; formation energies were 0.5 eV off for Schottky and Frenkel pairs, nearly all in halides, and a like calculation of neutral oxygen vacancies was 0.8 eV off."}, "notes": ["The 4f electrons of Sm are held in the core, so any band edge, level or trapping that they would bring is left out.", "An electron that might trap itself beside it wasn't sought. Only the nearest neighbours are listed, so longer bonds may be left out. HSE06 often makes so wide a gap too narrow, by a few tenths of an eV or, in the widest, by over 2 eV, so levels may lie further from one edge or both than is given, and one just inside the true gap may be missed. The edges' error also passes into the formation energies of charged states, and of those with a shallow or localised carrier.", "The remaining notes are on the crystal's structure and ground state.", "In our tests on compounds of Rh, Ir, Pd, Pt or Au with oxygen or a halogen, the gap in r²SCAN was typically 30 to 50% narrower than HSE06's, which may itself be too wide."], "caution": "Some of these results are doubtful; see the notes after them.", "structure": {"cell": {"a": 20.503, "b": 4.189, "c": 13.412, "beta": 115.25}, "sites": [["Au", "4a", 0, 0, 0], ["Au", "4c", 0.25, 0.25, 0], ["Se", "8f", 0.0757, 0.2509, 0.2486], ["Se", "8f", 0.1675, 0.2377, 0.5877], ["O", "4e", 0, 0.0173, 0.25], ["O", "8f", 0.0342, 0.3575, 0.1096], ["O", "8f", 0.0966, 0.0102, 0.499], ["O", "8f", 0.1285, 0.0451, 0.7537], ["O", "8f", 0.1772, 0.4122, 0.4777], ["O", "8f", 0.2337, 0.0501, 0.1243]], "relaxed_in": "r²SCAN", "starting_structure": "a measured one from the Crystallography Open Database"}, "values": {"host_band_gap_eV": 2.98, "stable_charges": [1, 0], "transition_levels": [{"charges": "+1/0", "above_valence_band_eV": 0.62, "below_conduction_band_eV": 2.36, "kind": "hole localised at the defect"}], "formation_energy_with_fermi_level_at_valence_band_top_eV": {"+1": 0.4, "0": 1.02}, "formation_energy_with_fermi_level_in_mid_gap_eV": 1.02, "growth_for_these_energies": {"chemical_potentials_from_elements_at_0_K_eV": {"Sm": -10.47, "Au": 0.0}, "in_equilibrium_with": ["elemental Au", "solid SeO₂ from the Materials Project", "solid Sm₂(Se₂O₅)₂(SeO₃) from the Materials Project"]}, "unpaired_electrons_outside_4f_shells": {"+1": 1, "0": 0}, "capture_of_a_carrier": {"charge_before": 1, "captures": "electron", "zero_phonon_line_eV": 2.36, "relaxation_energy_eV": 0.72, "mean_phonon_energy_meV": 57, "huang_rhys_factor": 12.7, "classical_barrier_to_nonradiative_capture_eV": 0.93, "emission_peak_if_radiative_eV": 1.64, "emission_width_at_300_K_eV": 0.53}}, "ground_state": {"method": "r²SCAN", "program": "our DFT code", "energy_above_hull_meV_per_atom": 0, "magnetic_order": "none"}, "notes_on_the_results": {"notes": ["Charges from +2 to −2 were calculated, in a supercell of 102 atoms whose images lie 12.0 Å apart. There, at one mean-value k-point, away from Γ, VASP relaxed 15 defect structures with PBEsol, and then, with r²SCAN, the best at each charge that the defect held. A relaxation stops, often at its first step in the second functional, once it is predicted to gain under 4 meV more in the first or 8 meV in the second, and that gain is counted. One that runs out of steps may have up to 50 meV left. The size correction (after Kumagai and Oba) uses a static permittivity of 5.4 to 10.7 by axis. Of two sites it is on the one that is lowest at a charge of 0, by 0.38 eV in PBEsol. Its other charges were started only there, and on another site its levels may differ.", "Aligned by the mean electrostatic potential, HSE06's valence-band top lies 0.64 eV below r²SCAN's, and its conduction-band bottom 0.46 eV above r²SCAN's, whose gap is 1.88 eV with the supercell's settings. These values leave out spin–orbit coupling, which widens the ground state's gap by 0.05 eV. Unless it is said below, a deep level stays put while those edges move, so its depth changes by that edge's shift.", "At the level (+1/0) the hole is localised on and around one O (one with 1 Au and 1 Se neighbours). Its energy is taken from the orbital that it empties, in the distorted cell with that orbital filled, since r²SCAN would spread it out, and moves with the valence-band top from r²SCAN to HSE06.", "At a charge of 0, it has 6 O at 2.23 to 2.53 Å, where Au had 4 O at 1.98 to 2.02 Å, and lies 0.8 Å off the site. At a charge of +1 the defect has the localised hole. 44% of its orbital is on one O, with 26% on one Au and 19% in all on two more O nearby. The first O's bond to Se, of 1.76 Å, lengthens by 0.13 Å, and its bond to Au, of 1.99 Å, shortens by 0.07 Å. The O moves 0.20 Å relative to those neighbours.", "By these energies the crystal can't form from O₂ at 1000 K and 1 bar (−1.10 eV for O), so the growth that needs the least of that gas is taken, whether or not it is the best. The competing phases have Sm only as trivalent, so a real phase with another valence could raise the defect's least cost.", "At a charge of +1 the defect can capture an electron from the conduction-band bottom, which frees 2.36 eV. The atoms then move, by 4.0 amu^½ Å in mass-weighted distance, and give 0.72 eV to phonons, so the emission peaks at 1.64 eV. Of that relaxation, 0.15 eV is the correction for the cell's size, mostly for the ions' polarisation beyond it. The motion and its forces are only those within the cell. By the forces that set off that motion, the phonons' mean energy is 57 meV, and so the Huang–Rhys factor is 13. That makes the band 0.48 eV wide at half its height in the cold, and 0.53 eV at 300 K. The two states' parabolas cross 0.93 eV up, which is the classical barrier to capture without light. Any error in HSE06's gap passes into these energies. Stiff modes rule the phonons' mean energy, so the Huang–Rhys factor is a lower bound. This isn't the light of a transition within Sm's own d or f shells, which wasn't calculated. The electron is taken from its band's edge, though by this method it first traps itself in this crystal, by 0.47 eV, which would lower the zero-phonon line by as much. In our tests in GaN, this method's emission peaks were 0.15 to 0.9 eV too low.", "By this method a hole also traps itself in the perfect crystal, by 0.32 eV, so no more than the rest of its depth binds it to the defect.", "With the Fermi level at the valence-band top, the formation energy is 1.83 eV at a charge of +2. By these runs that charge is never stable, and in a larger cell the defect may not keep it."]}, "run_times": {"this_property": ["Our DFT code, r²SCAN single point (34 atoms, 24 k-points): 18 s on 4 vCPUs (AMD EPYC).", "Our DFT code, HSE06 single point with band energies (34 atoms, 24 k-points, bands at 3 k-points): 4.2 min on 32 vCPUs (AMD EPYC).", "Our DFT code, r²SCAN single point with band energies (34 atoms, 48 k-points, bands at 4 k-points): 16 s on 16 vCPUs (AMD EPYC).", "Our DFT code, r²SCAN DFPT Γ-point phonons, permittivity and Born charges with their ground state (34 atoms, 40 k-points, further k-points of its own for the field's response): 3.6 min on 16 vCPUs (AMD EPYC).", "pydefect, finite-size charge corrections, 21 runs: 2 to 7 s each on 4 vCPUs, summing to 62 s.", "Its runs, timed or not, include those on the perfect crystal, and any on an element, but not those behind its hull of competing phases."]}}